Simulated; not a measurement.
{"formula": "KTl2WF6", "space_group": "P2_1/c", "property": "a calculation that gave no result", "of": {"calculation": "magnetocrystalline anisotropy", "settings": {"functional": "r2SCAN", "self-consistent": false}}, "method": {"name": "magnetocrystalline anisotropy, for the crystal as relaxed in r²SCAN+U (U = 3 eV on W)", "program": "dft"}, "notes": ["The remaining notes are on the crystal's structure and ground state.", "The gap in r²SCAN+U may be too narrow, but a U on Mo or W can also open a gap in a crystal that is really a metal.", "The magnetic orders were compared without spin–orbit coupling, which is strong on W, and can change which is lowest.", "r²SCAN+U can choose the wrong magnetic order, or give one to a crystal that really has none."], "caution": "The crystal's structure or ground state is in some doubt; see the notes after the results.", "structure": {"cell": {"a": 6.215, "b": 6.618, "c": 11.037, "beta": 124.84}, "sites": [["K", "2a", 0, 0, 0], ["Tl", "4e", 0.23, 0.0385, 0.7375], ["W", "2d", 0.5, 0, 0.5], ["F", "4e", 0.2045, 0.1664, 0.4888], ["F", "4e", 0.2444, 0.7587, 0.4421], ["F", "4e", 0.3485, 0.052, 0.279]], "relaxed_in": "r²SCAN+U (U = 3 eV on W)", "starting_structure": "a calculated one from the Alexandria database"}, "ground_state": {"method": "r²SCAN+U", "program": "dft", "energy_above_hull_meV_per_atom": 16, "magnetic_order": "ferromagnetic", "kind_of_order_is_decided_in_this_method": false}, "notes_on_the_results": {"notes": ["The anisotropy is not settled, since second variation couldn't be solved, and self-consistent runs alone aren't made for an order of so low a symmetry. The finest k-mesh has 30 points, with a smearing of 0.05 eV.", "The remaining notes are on the crystal's structure and ground state.", "The lowest calculated mixture of competing phases rests on the fitted energy of W, with which that metal's compounds are usually off by 0.1 eV for each of its atoms, and seldom by over 0.3. Alloys and other metal-rich compounds of W are left out in r²SCAN+U, and one of them might lower the mixture.", "The magnetic order is undecided, since the lowest states are too close to rank with confidence.", "The gap depends on the order: in r²SCAN+U and on the same k-points, another state, with opposed spins and no net moment, has a gap that is 0.06 eV wider."]}, "run_times": {"this_calculation": ["r²SCAN single point with force-theorem magnetic anisotropy, stopped by an error (20 atoms, 30 k-points, spin-polarised): 56 s on 16 vCPUs (Intel Xeon).", "r²SCAN single point (20 atoms, 30 k-points, spin-polarised): 1.8 min on 4 vCPUs (Intel Xeon).", "pymatgen, Ewald sums of magnetic dipoles: 1 s on 4 vCPUs (Intel Xeon).", "Together these used 22 vCPU-minutes."]}}